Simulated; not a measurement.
{"formula": "Ta3Ga2", "space_group": "P4/mbm", "property": "Seebeck coefficient against doping and temperature", "of": {"carriers": "holes"}, "method": {"name": "Boltzmann equation at a constant relaxation time, on HSE06's bands with spin–orbit coupling, as our own script fitted them to its levels and r²SCAN's", "program": "The DFT code and BoltzTraP2 26.3.1", "known_error": "In our tests on five undoped semimetals at 300 K, it had the wrong sign in two, and missed the measured coefficients by 8 to 79 μV/K, while it gave another, Fe₂VAl, a false gap of about 1 eV. In later tests with the DFT code on ScAs and WSi₂, whose bands overlap by over 1 eV, it had the right signs, and missed their small coefficients by up to 7 μV/K. Our only test on a doped crystal whose bands overlap by over 0.1 eV in r²SCAN was Cu₃SbSe₄, which is really a semiconductor, and there it missed measured coefficients by up to 370 μV/K."}, "notes": ["Each mass is that of one parabolic band with as many holes and the same conductivity or Seebeck coefficient. Those are of the holes alone, and count the undoped crystal's own among them.", "The values without an axis are for grains of all orientations side by side.", "While one sign of carrier conducts, the coefficient depends on how the relaxation time changes with energy, and not on its length. The second set of values has scattering in proportion to the density of states, which in doped crystals missed measurements by more, nearly always falling short, and sometimes had the wrong sign. Among undoped semimetals it had the measured sign in CoSi, NbP, NbAs, TaAs and ScAs, but on r²SCAN's bands not in Fe₂VAl.", "Doping only moves the Fermi level in the static crystal's bands, which is crude at 10²¹ per cm³. Phonon drag and polarons are left out, and whether the crystal can be so doped or so heated isn't calculated."], "caution": "Some of these results are doubtful; see the notes after them.", "values": {"net_doping_per_cm3": [1e+18, 1e+19, 1e+20, 1e+21], "seebeck_coefficient_microvolt_per_K": {"300 K": [8, 8, 8, 7], "600 K": [15, 15, 15, 13], "900 K": [21, 21, 20, 18]}, "seebeck_coefficient_with_scattering_by_density_of_states_microvolt_per_K": {"300 K": [7, 7, 6, 5], "600 K": [10, 10, 10, 6], "900 K": [10, 10, 9, 5]}, "seebeck_coefficient_by_axis_microvolt_per_K": {"a": {"300 K": [5, 5, 5, 6], "600 K": [10, 10, 10, 11], "900 K": [14, 14, 14, 15]}, "c": {"300 K": [9, 9, 9, 7], "600 K": [18, 18, 18, 15], "900 K": [26, 26, 25, 21]}}, "conductivity_over_relaxation_time_1e18_per_ohm_m_s": {"300 K": [310, 310, 310, 330], "600 K": [300, 310, 310, 320], "900 K": [300, 300, 300, 320]}, "conductivity_over_relaxation_time_by_axis_1e18_per_ohm_m_s": {"a": {"300 K": [190, 190, 190, 200], "600 K": [190, 190, 190, 200], "900 K": [190, 190, 190, 200]}, "c": {"300 K": [540, 540, 540, 580], "600 K": [530, 530, 530, 570], "900 K": [520, 520, 520, 560]}}, "undoped_seebeck_coefficient_microvolt_per_K": {"300 K": 8, "600 K": 15, "900 K": 21}, "undoped_seebeck_coefficient_with_scattering_by_density_of_states_microvolt_per_K": {"300 K": 7, "600 K": 10, "900 K": 10}, "undoped_seebeck_coefficient_by_axis_microvolt_per_K": {"a": {"300 K": 5, "600 K": 10, "900 K": 14}, "c": {"300 K": 9, "600 K": 18, "900 K": 26}}, "undoped_conductivity_over_relaxation_time_1e18_per_ohm_m_s": {"300 K": 310, "600 K": 300, "900 K": 300}, "undoped_conductivity_over_relaxation_time_by_axis_1e18_per_ohm_m_s": {"a": {"300 K": 190, "600 K": 190, "900 K": 190}, "c": {"300 K": 540, "600 K": 530, "900 K": 520}}, "undoped_carriers_of_each_sign_per_cm3": {"300 K": 6.4e+21, "600 K": 6.4e+21, "900 K": 6.4e+21}, "fermi_level_below_the_valence_band_top_eV": {"300 K": [0.94, 0.94, 0.95, 1.0], "600 K": [0.94, 0.94, 0.95, 1.0], "900 K": [0.94, 0.94, 0.94, 1.0]}, "conductivity_mass_in_electron_masses": {"300 K": [0.96, 0.96, 0.96, 0.97], "600 K": [0.97, 0.97, 0.97, 0.99], "900 K": [0.99, 0.99, 0.99, 1.0]}, "seebeck_mass_in_electron_masses": {"300 K": [1.4, 1.4, 1.4, 1.2], "600 K": [1.4, 1.4, 1.4, 1.2], "900 K": [1.3, 1.3, 1.3, 1.2]}, "highest_power_factor_over_relaxation_time_1e10_W_per_m_K2_s": {"300 K": 1.8, "600 K": 6.9, "900 K": 13}, "doping_at_that_power_factor_per_cm3": {"300 K": 1e+17, "600 K": 1e+17, "900 K": 1e+17}, "seebeck_coefficient_at_that_power_factor_microvolt_per_K": {"300 K": 8, "600 K": 15, "900 K": 21}, "overlap_of_these_bands_eV": 2.59}, "structure": {"cell": {"a": 6.854, "c": 3.495}, "sites": [["Ta", "2a", 0, 0, 0], ["Ta", "4h", 0.1753, 0.6753, 0.5], ["Ga", "4g", 0.3744, 0.8744, 0]], "relaxed_in": "r²SCAN", "starting_structure": "a calculated one from the Materials Project"}, "ground_state": {"method": "r²SCAN", "program": "dft", "energy_above_hull_meV_per_atom": 0, "magnetic_order": "none"}, "notes_on_the_results": {"notes": ["The bands are r²SCAN's, corrected by a fit to HSE06's own levels at 51 k-points. Near the edges the fit misses a point that is left out of it by about 15 meV, on average.", "The bands have an overlap of 2.59 eV, against an overlap of 2.23 eV in r²SCAN with spin–orbit coupling. A narrow gap or an overlap can change much with the method, and these results with it. HSE06 was made self-consistent on a thin k-mesh, which can widen a narrow gap by about 0.05 eV.", "Within 0.3 eV of their top, the valence bands have maxima at a point near k = (0, 0, 0.12) (2 valleys). Here k is in the reciprocal axes of the conventional cell. Valleys with a barrier of under 15 meV between them count as one.", "BoltzTraP2 interpolated the bands from 685 k-points that symmetry leaves distinct, and misses further points in and around the overlap by about 6 meV.", "If the real crystal has a gap, even HSE06 may leave it too narrow or closed, since the structure was relaxed without one, which can move the bonds that set it.", "The undoped crystal's own electrons and holes change the coefficient by 10 μV/K or more up to 10²¹ per cm³ at 300 K, up to 10²¹ at 600 K and up to 10²¹ at 900 K, and the second set's often at heavier doping and lower temperature too. Those values hang on the overlap, and on giving electrons and holes the same relaxation time.", "The undoped values hang on the overlap, and the coefficient above all on the assumption that electrons and holes have the same relaxation time.", "The highest power factor is sought among the dopings of 10¹⁷ to 10²¹ per cm³ that give the coefficient the carriers' own sign, and leave the Fermi level within 0.5 eV of the overlap. At 300, 600 and 900 K it is still rising at one of those limits. At 300, 600 and 900 K its coefficient is under 100 μV/K in size, so the carriers' own conduction of heat would leave a poor thermoelectric."]}, "run_times": {"this_property": ["r²SCAN+SOC single point with band energies, 12 runs (10 atoms, 300 k-points): from 18 s (bands at 9 k-points) to 37 s (bands at 82 k-points) on 16 vCPUs (AMD EPYC), summing to 5.6 min.", "Gaussian-process model of a hybrid's correction to the bands, 4 runs: 1 to 2 s each on 4 vCPUs (AMD EPYC), summing to 6 s.", "HSE06+SOC single point with band energies, 4 runs (10 atoms, 45 k-points, light settings): from 5.5 min (bands at 9 k-points) to 10 min (bands at 12 k-points) on 16 vCPUs (AMD EPYC), summing to 29 min.", "BoltzTraP2, band interpolation and Boltzmann transport (10 atoms, 23 bands, 685 irreducible k-points): 24 s on 4 vCPUs (AMD EPYC).", "BoltzTraP2, band interpolation and search for valleys (10 atoms, 23 bands, 685 irreducible k-points): 14 s on 4 vCPUs (AMD EPYC).", "Together these used 9.3 vCPU-hours."]}}